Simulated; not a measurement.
{"material": "amorphous In₇₅Zn₂₅ oxide", "family": "amorphous oxide semiconductors", "design": {"base": "In", "second": "Zn", "second_percent": 25, "third": null, "third_percent": 0, "fourth": null, "fourth_percent": 0}, "nominal_atomic_percent": {"In": 31.58, "O": 57.89, "Zn": 10.53}, "method": "One cell of this glass, which learned potentials quenched from the melt and DFT then relaxed. One cell's values scatter about the glass's. Springs kept the hot anions from pairing. So fast a quench leaves more disorder than a real glass has, and the composition may really crystallise or unmix. VASP then calculated the cells in r²SCAN+rVV10 at one k-point, without spin. A cell counts as relaxed if no force is over 0.15 eV/Å. A learned potential proposes how the ions follow a strain or a field, and directions in which it slides are pinned. That can leave one cell's modulus a fifth too high. The moduli are Voigt's averages, an upper bound. Neighbours are counted within 1.32 times the cation's usual distance to its three nearest anions, and their means are over the cations. The mean bond length averages each kind of bond's median. The formation energy is from the elements' crystals and molecules, whose runs had their own cutoff and k-meshes, with no correction. The electrons' responses are plain r²SCAN's. ε∞ is from our DFT code, by perturbation theory on a 3×3×3 mesh, with the cells as VASP had relaxed them. The ions' part of κ is VASP's, with Born charges from a finite field at one k-point. The spectrum is VASP's, of independent electrons on a 3×3×3 mesh, with the empty bands raised by HSE06's shift. Tauc's line is fitted where α is 30,000 to 200,000 per cm, and no gap is given where it ends well below the cells' lowest transitions. The index is at 633 nm, from our DFT code's ε∞, with that spectrum's dispersion.", "check_against_measurements": {"summary": "Against measurements on dense films and bulk glasses of oxides and oxynitrides, this method's mean error, and its root-mean-square error in a change, were: density 1% low and 5% (45 cases); Young's modulus 18% low and 21% (29 cases); index 1% high and 3% (34 cases); dielectric constant κ 3% low and 37% (76 cases); Tauc gap 13% low and 23% (31 cases, and 1 with no value). Over amorphous materials of all sorts, they were 1% high and 2% for 50 bond lengths, and 1% high and 13% for 53 coordination numbers. No formation energy or thermal conductivity was compared. Those cases had ε∞ from VASP's finite field at one k-point, so the index and κ with our DFT code's ε∞ haven't been compared with measurements.", "properties": {"density": {"bar": "met", "least_change_taken_as_resolved": "12%"}, "Young's modulus": {"bar": "missed, with an error in a change of 21% (23% among films), against a bar of 11% and 64% for predicting no change", "least_change_taken_as_resolved": "26%"}, "refractive index": {"bar": "missed, with an error in a change of 4.1% among films, against a bar of 3.5% and 19% for predicting no change", "least_change_taken_as_resolved": "7%"}, "dielectric constant κ": {"bar": "missed, with an error in a change of 37% (45% among films), against a bar of 15% and 90% for predicting no change", "least_change_taken_as_resolved": "57%"}, "mean bond length": {"bar": "missed, with an error in a change of 2.7% among films, against a bar of 2% and 22% for predicting no change", "least_change_taken_as_resolved": "4%"}, "mean coordination number": {"bar": "missed, with an error in a change of 13% (15% among films), against a bar of 10% and 69% for predicting no change", "least_change_taken_as_resolved": "17%"}}}, "atoms_in_the_cell": {"In": 32, "O": 59, "Zn": 11}, "density_g_per_cm3": 6.619, "youngs_modulus_gpa": 101.178, "mean_coordination": 5.186, "mean_bond_length_angstrom": 2.118, "formation_energy_ev_per_atom": -1.72, "static_dielectric_constant": 15.979, "refractive_index": 2.249, "bulk_modulus_gpa": 114.621, "shear_modulus_gpa": 37.393, "electronic_dielectric_constant": 4.578, "hse06_gap_between_levels_at_gamma_ev": 1.98, "failures": [], "structure_from_the_learned_potential": {"cubic_cell_side_angstrom": 11.043, "positions_angstrom": {"In": [[10.805, 8.526, 5.428], [9.241, 5.028, 3.283], [5.906, 4.196, 8.013], [7.611, 10.14, 4.399], [3.457, 7.037, 9.029], [3.186, 1.209, 8.905], [2.071, 0.709, 0.987], [10.884, 3.439, 6.354], [1.796, 3.434, 3.72], [3.713, 10.782, 3.741], [5.244, 1.522, 5.88], [10.792, 0.392, 3.598], [3.942, 6.024, 1.386], [10.557, 2.977, 0.773], [2.183, 4.014, 10.104], [7.27, 4.481, 0.376], [2.557, 9.349, 6.802], [7.444, 2.016, 2.671], [2.833, 3.931, 7.031], [5.59, 4.677, 4.678], [2.946, 7.252, 4.228], [9.399, 10.826, 0.348], [6.646, 7.275, 10.112], [8.045, 1.833, 8.757], [5.897, 7.405, 6.824], [4.396, 3.024, 2.16], [0.066, 1.139, 8.805], [6.417, 9.872, 1.064], [8.893, 6.083, 6.256], [5.669, 10.001, 8.717], [0.824, 9.127, 9.747], [6.199, 7.41, 3.615]], "O": [[9.665, 6.44, 1.766], [7.384, 8.833, 2.673], [9.694, 6.828, 4.447], [10.105, 10.334, 9.411], [0.224, 4.155, 2.535], [8.665, 3.557, 1.741], [3.296, 1.346, 5.118], [1.436, 2.309, 7.476], [6.79, 3.303, 9.648], [5.953, 6.055, 0.667], [4.564, 0.342, 7.581], [2.715, 1.956, 2.511], [1.626, 7.124, 2.527], [7.066, 8.311, 5.339], [1.908, 9.772, 0.327], [5.814, 0.057, 4.509], [7.755, 0.354, 1.486], [9.788, 7.832, 7.085], [5.332, 6.145, 8.688], [8.609, 1.106, 4.208], [3.522, 9.151, 4.971], [4.381, 7.623, 2.603], [1.498, 7.41, 5.753], [0.826, 10.287, 5.96], [9.55, 1.825, 10.254], [2.192, 5.378, 8.429], [2.979, 7.209, 11.0], [4.754, 6.558, 5.196], [1.747, 8.038, 8.286], [6.941, 2.292, 6.96], [6.814, 0.421, 9.683], [7.089, 5.518, 3.473], [3.379, 4.199, 0.679], [1.537, 4.456, 5.529], [10.437, 7.574, 9.766], [7.121, 8.463, 8.312], [10.31, 9.161, 1.362], [8.273, 5.832, 10.147], [1.63, 10.534, 2.963], [3.818, 3.231, 8.816], [1.307, 2.063, 10.415], [3.711, 4.66, 3.353], [10.392, 5.158, 7.59], [9.676, 1.908, 7.368], [0.279, 4.755, 10.839], [0.422, 2.031, 4.71], [4.505, 10.347, 1.859], [5.862, 2.731, 3.886], [6.95, 5.486, 6.603], [9.699, 9.692, 4.109], [1.74, 10.798, 8.563], [7.961, 8.899, 10.898], [4.341, 8.554, 7.76], [9.181, 4.058, 5.205], [10.827, 1.03, 1.559], [5.244, 8.942, 10.536], [4.735, 3.679, 6.312], [3.918, 1.026, 10.821], [6.126, 2.776, 1.13]], "Zn": [[9.351, 7.629, 0.31], [3.67, 8.934, 0.747], [1.097, 8.913, 1.999], [5.671, 1.752, 10.58], [9.063, 8.715, 8.672], [8.401, 2.296, 5.705], [10.114, 5.629, 9.509], [0.529, 5.873, 1.549], [9.301, 8.127, 2.839], [0.79, 6.528, 7.392], [1.605, 0.982, 5.922]]}}, "structure_relaxed_by_dft": {"cubic_cell_side_angstrom": 11.022, "positions_angstrom": {"In": [[10.79, 8.503, 5.399], [9.241, 5.015, 3.273], [5.881, 4.181, 8.012], [7.603, 10.116, 4.381], [3.445, 7.033, 9.021], [3.174, 1.22, 8.88], [2.083, 0.706, 0.982], [10.856, 3.437, 6.339], [1.787, 3.429, 3.717], [3.709, 10.76, 3.736], [5.234, 1.525, 5.867], [10.773, 0.395, 3.594], [3.921, 6.009, 1.396], [10.545, 2.965, 0.772], [2.185, 4.015, 10.081], [7.252, 4.478, 0.396], [2.541, 9.343, 6.802], [7.444, 2.013, 2.668], [2.826, 3.942, 7.011], [5.601, 4.668, 4.681], [2.939, 7.234, 4.23], [9.379, 10.8, 0.342], [6.625, 7.259, 10.086], [8.027, 1.824, 8.75], [5.88, 7.398, 6.801], [4.393, 3.014, 2.168], [0.065, 1.129, 8.783], [6.407, 9.859, 1.044], [8.865, 6.074, 6.235], [5.646, 9.987, 8.707], [0.82, 9.097, 9.753], [6.184, 7.395, 3.581]], "O": [[9.652, 6.42, 1.755], [7.373, 8.818, 2.651], [9.688, 6.812, 4.433], [10.088, 10.309, 9.382], [0.224, 4.148, 2.524], [8.657, 3.547, 1.738], [3.288, 1.358, 5.102], [1.435, 2.316, 7.469], [6.79, 3.301, 9.641], [5.931, 6.051, 0.674], [4.558, 0.353, 7.568], [2.703, 1.96, 2.506], [1.624, 7.105, 2.531], [7.072, 8.28, 5.317], [1.92, 9.749, 0.334], [5.802, 0.039, 4.518], [7.746, 0.353, 1.489], [9.792, 7.805, 7.068], [5.315, 6.134, 8.672], [8.602, 1.097, 4.201], [3.504, 9.138, 4.972], [4.359, 7.64, 2.586], [1.497, 7.391, 5.75], [0.797, 10.276, 5.956], [9.534, 1.822, 10.235], [2.181, 5.375, 8.414], [2.936, 7.172, 10.988], [4.747, 6.549, 5.178], [1.741, 8.03, 8.28], [6.923, 2.281, 6.963], [6.806, 0.407, 9.683], [7.084, 5.503, 3.447], [3.392, 4.179, 0.668], [1.527, 4.461, 5.511], [10.421, 7.545, 9.736], [7.102, 8.453, 8.281], [10.298, 9.134, 1.329], [8.253, 5.829, 10.141], [1.633, 10.514, 2.965], [3.829, 3.235, 8.797], [1.305, 2.062, 10.394], [3.706, 4.67, 3.344], [10.353, 5.13, 7.578], [9.656, 1.904, 7.355], [0.284, 4.744, 10.817], [0.412, 2.037, 4.703], [4.511, 10.356, 1.856], [5.864, 2.72, 3.891], [6.927, 5.463, 6.585], [9.687, 9.668, 4.083], [1.742, 10.771, 8.548], [7.945, 8.886, 10.861], [4.331, 8.545, 7.743], [9.157, 4.051, 5.189], [10.808, 1.022, 1.556], [5.217, 8.908, 10.513], [4.721, 3.675, 6.297], [3.908, 1.02, 10.79], [6.12, 2.772, 1.139]], "Zn": [[9.317, 7.587, 0.291], [3.67, 8.901, 0.774], [1.09, 8.892, 2.004], [5.657, 1.76, 10.564], [9.042, 8.695, 8.645], [8.374, 2.287, 5.696], [10.093, 5.601, 9.488], [0.541, 5.868, 1.527], [9.286, 8.108, 2.815], [0.756, 6.537, 7.404], [1.602, 0.983, 5.915]]}}, "run_times": ["melt and quench on the learned potential PET-MAD-S 1.6, 6 runs (100 to 102 atoms): 2,387 to 3,920 s each on 16 vCPUs (AMD EPYC, Intel Xeon).", "r²SCAN response to a field in our DFT code, 4 runs (100 to 102 atoms): 31 to 38 s each on one H100."]}